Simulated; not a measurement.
{"formula": "Rb3GeSe3", "space_group": "C2/m", "property": "relaxed structure and formation energy", "method": {"name": "r²SCAN+rVV10", "program": "dft"}, "notes": ["A learned potential took the relaxation's first steps, and DFT finished it. No distortion of lower symmetry was looked for, except any that an order of spins or orbitals brings, so the crystal may be unstable against one.", "The hull is built from a list of measured and predicted phases of these elements, in the same method. Most of those were relaxed by a learned potential and then loosely by DFT, which in a few left the potential's cell as it was.", "A label such as Rb1 counts that element's sites, in the structure's order.", "The formation energy is relative to bcc Rb, diamond Ge and trigonal Se.", "The gap in r²SCAN+rVV10 is typically 20 to 30% too narrow, by our tests."], "caution": "Some of these results are doubtful; see the notes after them.", "structure": {"cell": {"a": 9.294, "b": 13.208, "c": 8.609, "beta": 115.82}, "sites": [["Rb", "4e", 0.25, 0.25, 0], ["Rb", "4h", 0, 0.1645, 0.5], ["Rb", "4i", 0.2837, 0, 0.3185], ["Ge", "4i", 0.3863, 0, 0.8517], ["Se", "4i", 0.1372, 0, 0.8674], ["Se", "8j", 0.0959, 0.3534, 0.2972]], "relaxed_in": "r²SCAN+rVV10", "before_relaxation": {"source": "a calculated one, made by putting other elements into a structure from the Materials Project or the Crystallography Open Database and relaxing it with the learned potential PET-OMat", "space_group": "C2/m", "cell": {"a": 9.496, "b": 13.545, "c": 8.876, "beta": 116.35}, "sites": [["Rb", "4e", 0.25, 0.25, 0], ["Rb", "4h", 0, 0.1658, 0.5], ["Rb", "4i", 0.286, 0, 0.3164], ["Ge", "4i", 0.3873, 0, 0.8519], ["Se", "4i", 0.1392, 0, 0.8642], ["Se", "8j", 0.0953, 0.3553, 0.2951]]}}, "values": {"formation_energy_eV_per_atom": -1.172, "energy_above_hull_meV_per_atom": 0, "cohesive_energy_eV_per_atom": 3.27, "band_gap_eV": 2.19, "gap_is_direct": false, "least_direct_gap_eV": 2.27, "density_g_per_cm3": 3.95, "volume_Å3_per_atom": 33.97, "magnetic_order": "none", "dimensions_of_bonding": 3, "is_polar": false, "nearest_neighbours_Å": {"Ge–Se": 2.37, "Rb–Se": 3.38}, "neighbours": {"Rb1": "6 Se (2 at 3.40, 2 at 3.50 and 2 at 3.70 Å)", "Rb2": "6 Se (2 at 3.38, 2 at 3.39 and 2 at 3.58 Å)", "Rb3": "6 Se at 3.51 to 3.57 Å [distorted RbSe₆ trigonal prism]", "Ge": "3 Se (2 at 2.37 and 1 at 2.38 Å) and 1 Ge at 2.51 Å [GeSe₃, with angles of 109 and 110°]", "Se1": "1 Ge at 2.38 Å and 6 Rb at 3.50 to 3.58 Å", "Se2": "1 Ge at 2.37 Å and 6 Rb at 3.38 to 3.70 Å"}, "shortest_distances_of_other_pairs_Å": {"Rb–Rb": 3.87, "Rb–Ge": 3.93}, "lowest_mixture_of_other_formulas": [{"formula": "Rb4GeSe4", "space_group": "P-43n", "share_of_atoms": 0.964, "formation_energy_eV_per_atom": -1.191, "structure_is_by_analogy": true}, {"formula": "Ge", "share_of_atoms": 0.036}], "energy_above_that_mixture_meV_per_atom": -23}, "notes_on_the_results": {"notes": ["Another structure of this formula, one built by analogy with a form of Cs₃GeSe₃, in space group C2/c, is level with the crystal, and has nearly the same volume.", "The relaxed crystal is itself among the listed phases, one built by analogy with a form of K₃GeSe₃.", "No moments survive from a start with parallel spins.", "The band gap is indirect, from a point near k = (0.31, 1, −0.09) to a point near k = (0.35, 0, 0.33). At their nearest, the two edges' k-points lie 0.24 Å⁻¹ apart. The least direct gap lies at a point near k = (0.37, 0, 0.27). Here k is in the reciprocal axes of the conventional cell."], "on_the_method": {"known_error": "On compounds with a large volume per atom in our tests, it missed measured formation enthalpies by 0.06 eV per atom and volumes by 1.7% on average. Its competing phases and elements may have used any of our builds. Put on one zero, their energies agreed within 0.13 meV per atom in nine of ten, but about one magnetic run in fifty ended in another state."}}, "run_times": {"relaxation_and_ground_state": ["r²SCAN+rVV10 single point, 2 runs (14 atoms): 16 s (3×3×3 k-mesh, spin-polarised) and 24 s (84 k-points) on 16 vCPUs (Intel Xeon).", "r²SCAN+rVV10 relaxation (14 atoms, 3×3×3 k-mesh, 6 steps): 19 s on 16 vCPUs (Intel Xeon).", "r²SCAN+rVV10 single point with band energies, 3 runs (14 atoms, 3×3×3 k-mesh): from 10 s (bands at 77 k-points) to 17 s (bands at 20 k-points) on 16 vCPUs, summing to 38 s.", "Together these used 26 vCPU-minutes."]}}